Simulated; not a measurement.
{"material": "amorphous Si₈₄B₁₆ oxynitride with 83% N", "nominal_atomic_percent": {"B": 6.79, "N": 47.78, "O": 9.79, "Si": 35.64}, "how_its_cells_were_made": "The learned potential PET-MAD-S 1.6 cooled 6 melts of about 99 atoms (starting temperature 3800 to 4300 K) at 110 to 120 K/ps, with its pressure corrected to DFT's, to 45% of their starting temperature, and then to 300 K in a few ps. VASP, in r²SCAN+rVV10 without spin, then relaxed each glass's atoms and volume at 0 K. Springs kept the hot anions from pairing. So fast a quench leaves more disorder than a real glass has, and the composition may really crystallise or unmix.", "cell": "Number 5 of 6. One cell's values scatter about the glass's.", "atoms_in_the_cell": {"B": 7, "N": 47, "O": 10, "Si": 35}, "structure": {"method": "A learned potential's quench, last relaxed in r²SCAN+rVV10 by our DFT code.", "cubic_cell_side_angstrom": 10.122, "positions_angstrom": {"B": [[3.49, 0.52, 7.59], [0.18, 3.13, 5.58], [3.94, 0.97, 1.96], [3.85, 7.65, 8.84], [1.98, 1.21, 0.19], [7.35, 0.65, 3.89], [0.3, 5.36, 9.53]], "N": [[4.24, 6.38, 9.28], [7.0, 0.06, 5.18], [4.42, 1.68, 3.1], [8.96, 0.93, 7.33], [8.01, 3.84, 6.67], [4.74, 9.99, 1.37], [3.95, 1.1, 8.92], [2.27, 3.82, 3.33], [6.4, 5.44, 0.59], [2.6, 7.79, 8.2], [1.64, 4.98, 9.04], [2.19, 0.71, 4.41], [3.08, 5.75, 1.52], [9.24, 4.2, 2.97], [8.58, 2.68, 9.25], [0.37, 9.8, 2.66], [5.15, 4.1, 2.64], [0.75, 6.11, 2.83], [9.93, 4.56, 0.51], [5.9, 7.62, 5.6], [6.6, 0.47, 9.48], [3.22, 3.33, 7.71], [8.59, 6.69, 6.3], [0.17, 8.71, 8.06], [0.04, 4.53, 5.22], [9.27, 1.83, 1.6], [1.74, 9.91, 0.03], [2.09, 0.37, 7.15], [6.72, 7.77, 9.99], [4.32, 10.12, 6.45], [1.23, 2.31, 9.66], [8.85, 9.23, 0.29], [7.27, 2.1, 3.63], [6.03, 3.04, 8.49], [6.54, 5.92, 7.84], [0.46, 2.95, 7.05], [2.86, 8.37, 2.33], [9.9, 9.63, 5.55], [1.01, 7.56, 0.55], [8.58, 6.82, 1.62], [6.35, 2.6, 1.05], [4.08, 3.8, 0.05], [2.54, 1.24, 1.63], [9.55, 6.44, 9.03], [5.87, 7.42, 2.66], [9.99, 2.11, 4.47], [7.52, 8.76, 7.54]], "O": [[3.47, 2.96, 5.26], [7.91, 9.99, 2.9], [3.21, 5.66, 6.36], [4.68, 9.31, 4.03], [0.89, 6.53, 6.64], [4.64, 8.76, 8.98], [7.16, 5.52, 4.52], [5.36, 4.22, 6.22], [4.26, 5.93, 4.07], [2.58, 8.2, 5.53]], "Si": [[1.86, 9.71, 1.77], [5.51, 9.32, 5.44], [1.44, 8.53, 9.21], [3.66, 4.88, 2.92], [2.96, 2.24, 3.89], [9.84, 2.83, 0.3], [6.9, 6.91, 1.37], [7.0, 2.14, 9.66], [0.76, 4.62, 3.67], [0.39, 0.03, 7.14], [2.81, 9.82, 5.67], [9.42, 7.56, 0.31], [8.95, 2.62, 7.56], [4.34, 2.78, 8.83], [9.09, 0.08, 1.72], [4.58, 8.66, 2.53], [5.95, 6.35, 9.35], [8.54, 5.14, 5.55], [2.39, 7.03, 6.67], [1.61, 3.37, 8.29], [5.87, 2.54, 2.75], [6.5, 4.24, 7.36], [9.79, 7.14, 7.47], [5.5, 4.09, 0.97], [7.05, 7.22, 6.83], [9.51, 5.44, 1.91], [3.12, 5.22, 9.98], [0.48, 0.43, 4.26], [3.76, 4.13, 6.32], [7.49, 9.16, 9.28], [8.24, 9.89, 6.31], [1.93, 6.97, 1.9], [5.83, 6.52, 4.23], [8.89, 2.59, 3.14], [4.97, 10.11, 9.79]]}}, "density": {"method": "The volume that VASP's r²SCAN+rVV10 gave after the learned potential's quench.", "known_error": "It was 4% from the measured density (root mean square) in 45 oxide glasses and dense films.", "g_per_cm3": 3.0}, "thermal_conductivity": {"method": "Calculated by the harmonic theory of Allen and Feldman, in r²SCAN+rVV10 without spin, by our plane-wave PAW DFT code. That relaxed the cell's atoms again at its volume, to 0.003 eV/Å, and found its force constants by perturbation theory, at 500 eV and Γ. They were interpolated to 4×4×4 wavevectors, with the long-ranged forces of the Born charges. A mode's diffusivity sums its couplings to the others by the heat flux, and we gave that sum's delta function a Gaussian's standard deviation of 2 meV, which is four spacings of the lower half of the modes. The modes have Bose–Einstein statistics, and the structure is frozen at every temperature. Anharmonicity, the long free paths of sound waves, any electrons' heat and a film's interfaces are left out.", "known_error": "It usually reads low, and it failed its check on films. For about 55 bulk oxide glasses at room temperature, it gave a median 0.8 of the measured value, and 0.65 to 1.1 for eight in ten. About a quarter of those were measured as diffusivities, which we multiplied by our own heat capacities. For 19 oxide and nitride films the median was 0.8 too, but that range was 0.5 to 1.6, and it predicted the changes between one laboratory's films no better than assuming none. In–Zn and In–Ga–Zn oxides read 0.45 to 0.75, and no oxide of Hf or Zr could be checked. Other temperatures are nearly unchecked, and the cold values can be much lower still, as Si₃N₄'s was at 100 K.", "cautions": ["Some of these results are doubtful; see the notes after them."], "at_300_k_w_per_m_k": 1.44, "along_x_y_and_z_at_300_k_w_per_m_k": [1.48, 1.45, 1.41], "by_temperature_w_per_m_k": {"100 K": 0.499, "150 K": 0.831, "200 K": 1.09, "250 K": 1.29, "300 K": 1.44, "400 K": 1.65, "500 K": 1.78, "600 K": 1.86}, "notes_on_the_results": {"cautions": ["In this cell, halving or doubling the Gaussian changes the value at 100 K by 16%."]}}, "dielectric_response": {"method": "Perturbation theory in r²SCAN+rVV10 by our DFT code, on a shifted 2×2×2 mesh, with the ions' part from the harmonic modes at Γ. One soft mode can dominate that part in a cell.", "known_error": "These weren't themselves checked against measurements. In 356 oxide cells both constants were a median 2% above those of a method in VASP, whose static constant erred by about 25% against measured oxides. That one was 1.6 to 1.8 times too high for five of nine films with much La or Zr, and only 0.4 to 0.6 of the four highest measured constants, those of Nb₂O₅, SrTa₂O₆, LaLuO₃ and a bismuth borate.", "electronic_dielectric_constant": 3.88, "static_dielectric_constant": 7.86, "mean_born_charges_e": {"B": 2.22, "N": -2.39, "O": -2.01, "Si": 3.34}}, "run_times": ["r²SCAN+rVV10 relaxation, perturbation theory with a field and Allen–Feldman sums in our DFT code (99 atoms): 297 s on 16 vCPUs (AMD EPYC)."]}